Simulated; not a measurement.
{"case": "Te in place of Si at the interface of Ti₅Si₃(10-11) on Si(001)", "method": "The results below are calculated by density functional theory, and not measured. Each follows the name of its functional. The learned potential PET-MAD relaxed 273 starting structures. From its lowest, undistorted sites, forms found in other regions and displacements of the best, r²SCAN in our DFT code (PAW, 500 eV, Gaussian smearing of 0.1 eV) relaxed 41 to 0.02 eV/Å on a shifted 3×3 k-mesh, and gave the listed sites' values on 6×6. The slab has a dipole correction. Its two ends are held, at the distance that PET-MAD's relaxation or else the clean cell gave, unless r²SCAN's stress across it was over 0.3 GPa and so reset that. HSE06, also in our DFT code, ran on the whole cell at r²SCAN's structures. Its value is its difference from r²SCAN on 4×4, added to r²SCAN's. Taking that on 3×3 instead moves the energies and shifts that are given by up to 0.02 eV. For 4 of HSE06's sites our DFT code warned that a state with a gap or unpaired electrons might lie lower, which wasn't pursued. Band edges are the bulk crystal's in the same functional, placed in the cell by the potential at its atoms. For the lower density, only each region's lowest site, and any undistorted rival of a distorted one, were relaxed again by r²SCAN in a wider cell, with spin where they had it and values on 3×3. The meshes leave a change of under about 0.03 eV between the densities unresolved. A site has spin only where a moment is given. Nothing has spin–orbit coupling.", "check_against_measurements": "This method failed its check against measurements: r²SCAN missed 14 segregation and partition energies at silicides and germanides by 0.46 eV (root mean square), against 0.28 eV for guessing zero, though nearly all of those rest on one study each and about half weren't at equilibrium. Its shifts at the lowest site missed 22 measured changes in the effective barrier, mostly at unknown densities of dopant, by 0.26 eV, against 0.29 eV for guessing no change, and had the right sign for only 11 of the 15 that were 0.1 eV or more. No measurement tested the segregation energy from the semiconductor's interior, which site is lowest, the barriers themselves, or any value in HSE06 or at the lower density.", "numerical_checks": "In 24 cases at contacts, r²SCAN single points in VASP came within 0.08 eV of our DFT code's for one segregation energy each and any shift, and a finer k-mesh moved those by up to 0.04 eV. A longer search found no lower site for that energy but for a form of Se in Si that only a dense sheet can take. A slab thinner by a fifth moved four dopants' energies at one contact by up to 0.07 eV from the semiconductor's interior and 0.13 eV from the metal's.", "limits": "This is one ordered interface at 0 K, with one dopant atom in each cell. It has no steps, dislocations, vacancies, clusters or second phases, which can dominate a real sample, and nothing tests whether so much of the dopant would dissolve.", "interface": "Calculated figures here are r²SCAN's, unless another method is named. Ti₅Si₃ (Mn₅Si₃ type, space group P6_3/mcm, with a = 7.45 and c = 5.11 Å before straining) is laid with its (10-11) face on Si(001), and its [1 0 −1 −2] direction along the semiconductor's [1 1 0]. The semiconductor has r²SCAN's own lattice, and the contact is strained to fit it, by −6.4% along that direction and +3.4% across it. That leaves it under a mean compression of 4.1 GPa, which a relaxed film lacks. That stress raises a dopant's energy inside the contact by about 0.13 eV for each 5 Å³ that it adds, and does the opposite for one that shrinks the crystal. This orientation was picked because it fits a small cell, and needn't be the one in which a real film grows. The Si ends in a plane of 4 Si. The next plane has 2 Si and 2 Ti, and the one over it 1 Si. At the interface, 3 Si and 1 Ti lie off the contact's own sites, and are counted with it. The bonds from the semiconductor to the contact, up to 1.2 times the sum of the covalent radii, are 17 Si–Ti of 2.58 to 3.21 Å and 6 Si–Si of 2.39 to 2.49 Å. The slab has 29 Å of the semiconductor under 17 Å of the contact. The contact's far face is held on the strained crystal's sites, and is bare. The clean slab is calculated without spin, though r²SCAN would give the contact moments of up to 0.5 μB an atom. Hydrogen closes every bond of the semiconductor's far face. The learned potential PET-MAD searched over where each crystal ends and how the two lie, with single atoms of Ti and Si added or removed, and r²SCAN relaxed 10 of its lowest structures. The lowest of those was taken. Short anneals with that potential then found no lower arrangement of the same atoms. The search may have missed a lower structure, and kept only abrupt ones, so any mixing or further reaction of the two crystals is left out. The structure wasn't compared with a measured one.", "definitions": "The segregation energy is that of the cell with Te on the lowest site found at the interface, less that with it on the lowest found in one side's interior, both in place of Si. It is negative where the dopant prefers the interface, which reaches from about 3.8 Å under the boundary to 3.6 Å over it. The boundary is the height at which Si, below, meets Ti₅Si₃. The energies in sites count from that lowest site at the interface. Every cell is neutral and has one dopant, so in an interior too the dopants form a sheet. Its carriers can pass to the other side, 1 to 2 nm away, so that reference isn't a bulk crystal's at a set Fermi level. The shift is the doped cell's barrier for electrons less the clean cell's, from the electrostatic potential at the deep atoms of each side, so that it includes any band bending in the first 1 to 2 nm. The barrier for holes changes by as much the other way. A barrier lies between the Fermi level and a band edge of bulk Si, and is negative where the Fermi level is in that band. Te was also tried in place of Ti or as an interstitial, with DFT only where the potential put that near the lowest. Sites that replace different atoms are compared at the chemical potentials that the crystals Si and Ti₅Si₃ set.", "warnings": ["Some of these results are doubtful; see the notes after them."], "dopant_density_in_1e14_per_cm2": 1.69, "segregation_energy_eV": {"from the interior of Si": {"r2SCAN": -1.25, "HSE06": -1.49}, "from the interior of Ti₅Si₃": {"r2SCAN": -0.38, "HSE06": -0.63}}, "electron_barrier_shift_eV": {"r2SCAN": 0.06, "HSE06": 0.07}, "lowest_site_at_the_interface": {"relaxed_in": "r2SCAN", "place": "the second atomic layer of Si", "sort": "in place of Si", "height_over_the_boundary_A": -1.8, "neighbours": "2 Si at 2.56 to 2.68 Å and 2 Ti at 2.92 to 2.93 Å", "replaces_atom": 96, "moved_off_that_site_A": 0.8, "largest_move_of_another_atom_A": 1.7}, "partition_energy_eV": {"inside Ti₅Si₃ less inside Si": {"r2SCAN": null, "HSE06": null}}, "barriers_eV": {"r2SCAN": {"clean": {"for electrons": 0.11, "for holes": 0.67}, "doped": {"for electrons": 0.17, "for holes": 0.61}}, "HSE06": {"clean": {"for electrons": 0.19, "for holes": 0.96}, "doped": {"for electrons": 0.26, "for holes": 0.89}}}, "at_a_lower_density_in_r2SCAN": {"dopant_density_in_1e14_per_cm2": 0.56, "segregation_energy_eV": {"from the interior of Si": -1.42, "from the interior of Ti₅Si₃": -0.21}, "electron_barrier_shift_eV": -0.01, "neighbours_at_the_interface": "9 Ti at 2.61 to 3.01 Å"}, "sites": [{"relaxed_in": "r2SCAN", "place": "the interior of Si", "sort": "in place of Si", "height_over_the_boundary_A": -15.4, "neighbours": "2 Si at 2.53 Å", "replaces_atom": 43, "an_atom_beside_it_bonds_to_one_beside_its_copy_in_the_next_cell": true, "largest_move_of_another_atom_A": 0.8, "counts_as_the_interface": false, "energy_eV": {"r2SCAN": 1.25, "HSE06": 1.49}, "raises_the_upper_ends_levels_against_the_lowers_by_eV": {"r2SCAN": -0.27}}, {"relaxed_in": "r2SCAN", "place": "the seventh atomic layer of Si", "sort": "in place of Si", "height_over_the_boundary_A": -8.6, "neighbours": "2 Si at 2.53 Å", "replaces_atom": 48, "an_atom_beside_it_bonds_to_one_beside_its_copy_in_the_next_cell": true, "largest_move_of_another_atom_A": 0.8, "counts_as_the_interface": false, "energy_eV": {"r2SCAN": 1.18}, "raises_the_upper_ends_levels_against_the_lowers_by_eV": {"r2SCAN": 0.16}}, {"relaxed_in": "r2SCAN", "place": "the third atomic layer of Si", "sort": "in place of Si", "height_over_the_boundary_A": -3.2, "neighbours": "4 Si at 2.56 to 3.09 Å and 1 Ti at 3.24 Å", "replaces_atom": 79, "largest_move_of_another_atom_A": 0.6, "counts_as_the_interface": true, "energy_eV": {"r2SCAN": 0.15, "HSE06": 0.35}, "electron_barrier_shift_eV": {"r2SCAN": -0.1, "HSE06": -0.14}}, {"relaxed_in": "r2SCAN", "place": "the second atomic layer of Si", "sort": "in place of Si", "height_over_the_boundary_A": -1.8, "neighbours": "2 Si at 2.56 to 2.68 Å and 2 Ti at 2.92 to 2.93 Å", "replaces_atom": 96, "moved_off_that_site_A": 0.8, "largest_move_of_another_atom_A": 1.7, "counts_as_the_interface": true, "energy_eV": {"r2SCAN": 0.0, "HSE06": 0.0}, "electron_barrier_shift_eV": {"r2SCAN": 0.06, "HSE06": 0.07}}, {"relaxed_in": "r2SCAN", "place": "the first atomic layer of Si", "sort": "in place of Si", "height_over_the_boundary_A": 0.2, "neighbours": "5 Ti at 2.67 to 3.17 Å and 2 Si at 2.81 to 2.99 Å", "replaces_atom": 91, "moved_off_that_site_A": 1.1, "largest_move_of_another_atom_A": 1.0, "counts_as_the_interface": true, "energy_eV": {"r2SCAN": 0.17}, "electron_barrier_shift_eV": {"r2SCAN": 0.06}}, {"relaxed_in": "r2SCAN", "place": "the fourth atomic layer of Ti₅Si₃", "sort": "in place of Si", "height_over_the_boundary_A": 3.1, "neighbours": "9 Ti at 2.60 to 3.03 Å", "replaces_atom": 117, "counts_as_the_interface": true, "energy_eV": {"r2SCAN": 0.15}, "electron_barrier_shift_eV": {"r2SCAN": 0.0}}, {"relaxed_in": "r2SCAN", "place": "the interior of Ti₅Si₃", "sort": "in place of Si", "height_over_the_boundary_A": 8.6, "neighbours": "9 Ti at 2.60 to 2.86 Å", "replaces_atom": 132, "counts_as_the_interface": false, "energy_eV": {"r2SCAN": 0.39}}, {"relaxed_in": "r2SCAN", "place": "the interior of Ti₅Si₃", "sort": "in place of Si", "height_over_the_boundary_A": 9.3, "neighbours": "9 Ti at 2.60 to 2.88 Å", "replaces_atom": 130, "counts_as_the_interface": false, "energy_eV": {"r2SCAN": 0.38, "HSE06": 0.63}}], "change_in_an_electrons_potential_energy": {"about": "In r²SCAN, with the dopant on that lowest site: the median over the other atoms in slices of 4 Å, against the deep atoms of Si.", "height_over_the_boundary_A": [-29, -26, -22, -18, -14, -10, -6, -2, 2, 6, 10, 14, 17], "eV": [0.0, 0.0, 0.0, 0.0, 0.0, 0.0, -0.01, -0.03, -0.03, -0.08, -0.07, -0.06, -0.06]}, "why_null": ["For r²SCAN's partition energy and HSE06's partition energy: a site's form may exist only in a dense sheet, and no wider cell bore it out."], "structures": {"about": "Cartesian positions in Å, both relaxed in r²SCAN. The doped one has the lowest site at the interface, and began from PET-MAD's relaxed structure. Atoms count from 1.", "cell": [[-7.6993, 0.0, 0.0], [-3.8496, -7.6993, 0.0], [0.0, 0.0, 60.6858]], "boundary_z": 36.78, "held_atoms": [1, 2, 9, 10, 17, 18, 25, 26, 33, 34, 35, 36, 37, 38, 39, 40, 152, 154, 155, 156, 158, 159, 161, 163, 165, 166], "clean": ["Si -7.370 -7.690 7.873", "Si -7.718 -5.765 9.159", "Si -1.939 -1.915 10.518", "Si -5.753 -7.689 11.878", "Si -7.678 -3.839 13.238", "Si -7.681 -1.914 14.599", "Si -5.756 -5.763 15.960", "Si -5.756 -3.838 17.322", "Si -11.220 -7.690 7.873", "Si -3.869 -5.765 9.159", "Si -5.789 -1.915 10.518", "Si -9.603 -7.689 11.878", "Si -3.828 -3.839 13.238", "Si -3.831 -1.914 14.599", "Si -9.606 -5.763 15.961", "Si -9.606 -3.838 17.322", "Si -3.521 -3.840 7.874", "Si -3.868 -1.915 9.159", "Si -9.639 -5.764 10.518", "Si -9.603 -3.839 11.878", "Si -7.678 -7.688 13.239", "Si -7.681 -5.763 14.599", "Si -1.906 -1.913 15.960", "Si -5.756 -7.688 17.321", "Si -7.371 -3.841 7.873", "Si -7.718 -1.916 9.159", "Si -5.789 -5.764 10.518", "Si -5.753 -3.839 11.878", "Si -11.527 -7.688 13.239", "Si -3.831 -5.763 14.599", "Si -5.756 -1.914 15.960", "Si -9.606 -7.688 17.321", "H -5.897 -7.689 7.670", "H -7.937 -7.690 6.500", "H -9.746 -7.690 7.671", "H -4.087 -7.690 6.500", "H -4.086 -3.840 6.500", "H -2.047 -3.840 7.672", "H -7.940 -3.840 6.501", "H -5.898 -3.841 7.667", "Si -11.531 -7.687 18.682", "Si -3.832 -5.763 20.044", "Si -5.756 -1.911 21.406", "Si -9.607 -7.686 22.770", "Si -3.833 -3.837 24.127", "Si -3.832 -1.915 25.490", "Si -9.604 -5.758 26.847", "Si -9.605 -3.844 28.222", "Si -3.832 0.004 29.569", "Si -7.681 -7.687 18.682", "Si -7.682 -5.763 20.044", "Si -1.907 -1.912 21.405", "Si -5.757 -7.686 22.766", "Si -7.681 -3.836 24.124", "Si -7.684 -1.913 25.487", "Si -5.759 -5.756 26.855", "Si -5.761 -3.826 28.216", "Si -11.532 -7.679 29.554", "Si -7.681 -3.837 18.683", "Si -7.681 -1.912 20.044", "Si -5.757 -5.762 21.404", "Si -5.757 -3.837 22.764", "Si -11.534 -7.685 24.130", "Si -3.834 -5.759 25.492", "Si -5.760 -1.909 26.847", "Si -9.603 -7.681 28.204", "Si -3.837 -3.831 29.579", "Si -3.831 -3.837 18.683", "Si -3.832 -1.912 20.044", "Si -9.606 -5.763 21.406", "Si -9.607 -3.837 22.765", "Si -7.680 -7.686 24.131", "Si -7.680 -5.757 25.487", "Si -1.907 -1.920 26.852", "Si -5.761 -7.692 28.203", "Si -7.680 -3.838 29.588", "Si -7.665 -5.782 30.936", "Si -1.887 -1.881 32.311", "Si -5.769 -7.688 33.749", "Si -7.726 -3.942 35.062", "Si -5.734 -5.123 37.230", "Si -3.861 -5.765 30.925", "Si -5.767 -1.954 32.287", "Si -9.619 -7.684 33.563", "Si -3.773 -3.798 34.903", "Si -3.862 -1.908 36.315", "Si -3.823 -1.909 30.950", "Si -9.620 -5.745 32.238", "Si -9.561 -3.831 33.591", "Si -7.807 -7.612 35.041", "Si -7.991 -5.769 36.622", "Si -1.600 -2.732 38.166", "Si -7.683 -1.887 30.923", "Si -5.757 -5.772 32.342", "Si -5.783 -3.856 33.695", "Si -11.439 -7.677 35.043", "Si -3.586 -5.655 36.329", "Si -5.710 -2.749 37.580", "Ti -5.923 -0.002 37.319", "Ti -9.838 -5.204 38.620", "Si -4.280 -6.632 38.507", "Ti -6.950 -1.699 39.650", "Ti -6.977 -6.441 39.065", "Ti -3.228 -0.216 41.401", "Ti -7.066 -3.207 42.007", "Ti -2.264 -3.077 40.800", "Ti -5.111 -4.234 39.651", "Ti -6.117 -0.516 42.637", "Ti -3.976 -6.638 40.978", "Ti -8.840 -5.607 41.675", "Ti -3.879 -1.599 38.871", "Si -0.881 -1.214 42.049", "Si -7.761 -4.123 39.729", "Si -4.737 -2.297 41.264", "Si -1.609 -0.748 39.568", "Si -6.208 -5.552 41.608", "Si -9.262 -7.418 39.976", "Ti -3.197 -1.780 43.369", "Ti -4.127 -4.504 42.767", "Si -9.357 -3.813 43.352", "Ti -1.945 -0.217 36.853", "Si -7.708 -2.027 36.468", "Ti -7.048 -4.778 44.050", "Ti -3.245 -3.266 45.381", "Ti -7.099 -6.269 46.092", "Ti -10.037 -6.040 44.738", "Ti -5.265 -7.104 43.707", "Ti -7.967 -1.995 44.687", "Ti -5.052 -0.915 45.738", "Si -8.615 -4.232 46.104", "Si -7.943 -7.121 43.739", "Si -4.775 -5.297 45.359", "Si -2.352 -0.915 45.738", "Si -5.540 -2.733 44.109", "Ti -6.177 -3.502 46.712", "Ti -3.204 -0.066 48.112", "Ti -3.201 -4.760 47.406", "Ti -3.249 -6.252 49.436", "Ti -3.257 -1.567 50.138", "Ti -6.177 -1.327 48.790", "Ti -1.412 -2.411 47.751", "Ti -6.168 -6.483 50.765", "Ti -7.968 -5.000 48.722", "Ti -5.061 -3.911 49.795", "Ti -4.130 -7.517 46.783", "Si -8.611 -7.218 50.159", "Si -4.097 -2.416 47.760", "Si -0.926 -0.597 49.405", "Si -9.385 -6.795 47.373", "Si -2.343 -3.908 49.772", "Si -5.530 -5.725 48.144", "Ti -3.197 -3.067 52.125", "Ti -7.042 -0.075 51.419", "Ti -7.083 -1.555 53.446", "Ti -3.233 -4.564 54.147", "Ti -6.163 -4.317 52.818", "Ti -9.083 -5.424 51.832", "Ti -4.117 -0.304 52.753", "Ti -5.032 -6.909 53.796", "Ti -7.941 -2.830 50.830", "Si -4.757 -2.530 54.186", "Si -4.082 -5.433 51.849", "Si -8.607 -3.589 53.407", "Si -5.518 -2.109 51.457", "Si -10.039 -6.909 53.796", "Si -1.673 -1.033 52.164"], "doped": ["Si -7.370 -7.690 7.837", "Si -7.718 -5.765 9.123", "Si -1.942 -1.902 10.484", "Si -5.768 -7.672 11.845", "Si -7.696 -3.812 13.207", "Si -7.708 -1.883 14.568", "Si -5.786 -5.722 15.931", "Si -5.796 -3.793 17.293", "Si -11.220 -7.690 7.837", "Si -3.869 -5.765 9.123", "Si -5.792 -1.901 10.484", "Si -9.618 -7.672 11.844", "Si -3.846 -3.812 13.207", "Si -3.858 -1.883 14.568", "Si -9.636 -5.722 15.931", "Si -9.645 -3.793 17.292", "Si -3.521 -3.840 7.838", "Si -3.868 -1.915 9.123", "Si -9.642 -5.751 10.483", "Si -9.617 -3.823 11.845", "Si -7.696 -7.661 13.206", "Si -7.708 -5.733 14.569", "Si -1.937 -1.872 15.930", "Si -5.796 -7.644 17.293", "Si -7.371 -3.841 7.837", "Si -7.718 -1.916 9.123", "Si -5.792 -5.751 10.484", "Si -5.768 -3.822 11.845", "Si -11.545 -7.661 13.206", "Si -3.858 -5.733 14.569", "Si -5.786 -1.872 15.930", "Si -9.646 -7.644 17.293", "H -5.897 -7.689 7.634", "H -7.937 -7.690 6.465", "H -9.746 -7.690 7.635", "H -4.087 -7.690 6.464", "H -4.086 -3.840 6.464", "H -2.047 -3.840 7.637", "H -7.940 -3.840 6.465", "H -5.898 -3.841 7.631", "Si -11.574 -7.633 18.656", "Si -3.884 -5.703 20.016", "Si -5.812 -1.844 21.383", "Si -9.671 -7.613 22.743", "Si -3.903 -3.757 24.109", "Si -3.908 -1.821 25.458", "Si -9.686 -5.668 26.835", "Si -9.695 -3.739 28.193", "Si -3.936 0.108 29.572", "Si -7.724 -7.633 18.656", "Si -7.734 -5.703 20.016", "Si -1.963 -1.845 21.382", "Si -5.820 -7.611 22.738", "Si -7.750 -3.756 24.107", "Si -7.763 -1.824 25.463", "Si -5.840 -5.667 26.843", "Si -5.836 -3.711 28.173", "Si -11.636 -7.576 29.558", "Si -7.724 -3.782 18.655", "Si -7.734 -1.855 20.019", "Si -5.812 -5.691 21.377", "Si -5.822 -3.766 22.743", "Si -11.601 -7.601 24.104", "Si -3.912 -5.679 25.475", "Si -5.836 -1.801 26.814", "Si -9.702 -7.589 28.200", "Si -3.928 -3.716 29.553", "Si -3.874 -3.782 18.655", "Si -3.884 -1.855 20.019", "Si -9.662 -5.693 21.380", "Si -9.673 -3.767 22.745", "Si -7.746 -7.599 24.101", "Si -7.757 -5.676 25.472", "Si -1.992 -1.819 26.827", "Si -5.859 -7.601 28.200", "Si -7.756 -3.701 29.531", "Si -7.755 -5.622 30.870", "Si -1.994 -1.802 32.340", "Si -5.902 -7.566 33.720", "Si -7.922 -3.862 35.134", "Si -6.040 -5.056 37.031", "Si -3.978 -5.642 30.904", "Si -5.885 -1.905 32.302", "Si -9.588 -7.542 33.390", "Si -3.992 -3.564 34.999", "Si -4.202 -1.594 36.250", "Si -3.927 -1.813 30.960", "Si -9.704 -5.574 32.159", "Si -9.755 -3.738 33.658", "Si -7.966 -7.318 35.034", "Si -8.350 -5.678 36.723", "Si -1.562 -2.851 38.274", "Si -7.794 -1.794 30.927", "Si -5.890 -5.658 32.319", "Si -5.971 -3.794 33.759", "Te -11.399 -6.720 34.997", "Si -3.670 -3.986 37.314", "Si -5.991 -2.657 37.566", "Ti -6.320 -0.041 37.446", "Ti -9.962 -5.237 38.929", "Si -4.475 -6.331 38.264", "Ti -6.979 -1.781 39.795", "Ti -7.061 -6.451 39.044", "Ti -3.195 -0.249 41.367", "Ti -7.038 -3.239 42.052", "Ti -2.232 -3.070 40.841", "Ti -5.238 -4.177 39.544", "Ti -6.106 -0.552 42.652", "Ti -4.016 -6.736 40.760", "Ti -8.839 -5.678 41.729", "Ti -3.928 -1.692 38.798", "Si -0.852 -1.230 42.041", "Si -7.804 -4.190 39.827", "Si -4.722 -2.326 41.247", "Si -1.634 -0.725 39.393", "Si -6.181 -5.580 41.575", "Si -9.261 -7.528 40.036", "Ti -3.161 -1.816 43.356", "Ti -4.079 -4.548 42.711", "Si -9.330 -3.850 43.370", "Ti -2.058 -0.028 36.638", "Si -8.018 -1.969 36.526", "Ti -7.011 -4.820 44.047", "Ti -3.211 -3.280 45.388", "Ti -7.065 -6.286 46.089", "Ti -9.989 -6.065 44.754", "Ti -5.220 -7.124 43.679", "Ti -7.933 -2.018 44.685", "Ti -5.017 -0.945 45.742", "Si -8.583 -4.249 46.104", "Si -7.906 -7.172 43.742", "Si -4.734 -5.316 45.333", "Si -2.320 -0.927 45.716", "Si -5.494 -2.776 44.115", "Ti -6.143 -3.531 46.707", "Ti -3.184 -0.084 48.106", "Ti -3.179 -4.780 47.399", "Ti -3.230 -6.263 49.435", "Ti -3.245 -1.575 50.137", "Ti -6.161 -1.342 48.788", "Ti -1.386 -2.425 47.747", "Ti -6.157 -6.492 50.762", "Ti -7.950 -5.013 48.723", "Ti -5.050 -3.920 49.795", "Ti -4.104 -7.532 46.779", "Si -8.598 -7.228 50.157", "Si -4.074 -2.438 47.766", "Si -0.911 -0.605 49.399", "Si -9.359 -6.815 47.371", "Si -2.331 -3.915 49.769", "Si -5.509 -5.745 48.150", "Ti -3.197 -3.067 52.125", "Ti -7.036 -0.080 51.419", "Ti -7.083 -1.555 53.446", "Ti -3.233 -4.564 54.147", "Ti -6.163 -4.317 52.818", "Ti -9.074 -5.429 51.830", "Ti -4.117 -0.304 52.753", "Ti -5.032 -6.909 53.796", "Ti -7.936 -2.833 50.830", "Si -4.757 -2.530 54.186", "Si -4.076 -5.436 51.849", "Si -8.607 -3.589 53.407", "Si -5.513 -2.112 51.454", "Si -10.039 -6.909 53.796", "Si -1.673 -1.033 52.164"]}, "notes_on_the_results": {"warnings": ["On some of the other sites r²SCAN's Fermi level reaches a band edge, which limits their shifts.", "In r²SCAN the fit leaves Ti₅Si₃ under a mean pressure of 4.1 GPa, which can move a misfitting dopant's energy there by tenths of an eV from a relaxed film's.", "At the interface, the lowest site is a distorted one only at the higher density, and the lower density's values take an undistorted one.", "On one or more of the main sites, an atom beside Te bonds to one beside its copy in the next cell. A lone dopant may not be able to take that form, so any values at the lower density are the better guide.", "In r²SCAN the segregation energy from Si changes by −0.17 eV at the lower density, so the main value isn't a lone dopant's.", "In r²SCAN the segregation energy from Ti₅Si₃ changes by +0.17 eV at the lower density, so the main value isn't a lone dopant's."]}, "run_times": ["r²SCAN relaxation in our DFT code, 60 runs (166 to 167 atoms): 197 to 917 s each on 16 vCPUs (AMD EPYC).", "search of the dopant's sites with the learned potential PET-MAD (166 atoms): 1,032 s on 16 vCPUs (AMD EPYC).", "r²SCAN single point in our DFT code, 23 runs (2 to 166 atoms): 3 to 693 s each on 16 vCPUs (AMD EPYC).", "r²SCAN single point in our DFT code (166 atoms): 7,866 s on 16 vCPUs (AMD EPYC).", "HSE06 single point in our DFT code, 5 runs (166 atoms): 496 to 806 s each on 60 vCPUs (AMD EPYC, Intel Xeon).", "HSE06 single point in our DFT code, 5 runs (166 atoms): 436 to 504 s each on 32 vCPUs (AMD EPYC).", "r²SCAN relaxation in our DFT code, 4 runs (498 atoms): 756 to 1,248 s each on 32 vCPUs (AMD EPYC).", "r²SCAN single point in our DFT code, 5 runs (498 atoms): 583 to 1,189 s each on 60 vCPUs (AMD EPYC, Intel Xeon).", "run in our DFT code that needed a larger machine (498 atoms): 1,105 s on 32 vCPUs (AMD EPYC).", "r²SCAN relaxation in our DFT code (498 atoms): 657 s on 60 vCPUs (Intel Xeon).", "r²SCAN band edges of a bulk crystal in our DFT code, 2 runs (2 atoms): 5 s each on 16 vCPUs (AMD EPYC).", "HSE06 band edges of a bulk crystal in our DFT code (2 atoms): 7 s on 16 vCPUs (AMD EPYC)."]}